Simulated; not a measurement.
{"formula": "FeRuO4", "space_group": "P2_1/c", "property": "electronic permittivity and Born charges", "method": {"name": "HSE06 perturbation theory, with the ions held, on the structure from r²SCAN+U (U = 2.5 eV on Fe), in its magnetic order", "program": "dft", "known_error": "In our tests of HSE06 on 15 magnetic insulators, beside four in which it gave no value or didn't finish, the electronic permittivity was typically 6% from the measured one, and no crystal's mean error was much over 10%, except in two compounds of Eu, whose values were 20 and 51% too high, but no tested crystal had a moment on a 4d or 5d metal."}, "notes": ["The indices and the reflectance, at normal incidence, hold well below the gap and above the vibrations, and the polarisability is by Clausius and Mossotti's relation. A single permittivity is a mean over directions, and the single index and the reflectance follow from the mean electronic permittivity. The principal indices are listed lowest first, and the birefringence is their spread.", "Tensors have x along a and y in the plane of a and b, and a Born tensor is that of the atom at its site's listed position, with a row for each direction of the field. An element's sites are numbered in the structure's order.", "The structure's stability wasn't tested in HSE06.", "The remaining notes are on the crystal's structure and ground state.", "r²SCAN+U can choose the wrong magnetic order, or give one to a crystal that really has none."], "caution": "Some of these results are doubtful; see the notes after them.", "structure": {"cell": {"a": 5.486, "b": 4.571, "c": 5.484, "beta": 113.27}, "sites": [["Fe", "2a", 0, 0, 0], ["Ru", "2d", 0.5, 0, 0.5], ["O", "4e", 0.1616, 0.1924, 0.3592], ["O", "4e", 0.3539, 0.7064, 0.6623]], "relaxed_in": "r²SCAN+U (U = 2.5 eV on Fe)", "starting_structure": "a calculated one from the Alexandria database"}, "values": {"electronic_permittivity": 9.68, "refractive_index": 3.11, "principal_refractive_indices": [3.089, 3.111, 3.132], "birefringence": 0.042, "reflectance_below_the_gap": 0.264, "electronic_polarisability_Å3_per_formula_unit": 11.2, "electronic_permittivity_tensor": [[9.54, 0, 0], [0, 9.68, 0], [0, 0, 9.81]], "born_charges_e": [{"site": "Fe", "mean": 4.63, "tensor": [[5.23, 2.31, 1.17], [1.25, 3.94, -1.57], [1.22, 0.2, 4.72]]}, {"site": "Ru", "mean": 8.04, "tensor": [[7.31, -0.6, -0.56], [0.95, 8.14, 0.6], [-0.13, -1.33, 8.67]]}, {"site": "O1", "mean": -3.05, "tensor": [[-3.84, 1.63, -0.94], [1.65, -2.6, -0.16], [-0.92, -0.16, -2.72]]}, {"site": "O2", "mean": -3.28, "tensor": [[-2.43, -1.39, 0.63], [-1.29, -3.44, 1.96], [0.38, 1.82, -3.98]]}]}, "ground_state": {"method": "r²SCAN+U", "program": "dft", "energy_above_hull_meV_per_atom": 0, "magnetic_order": "antiferromagnetic"}, "notes_on_the_results": {"notes": ["Where the gap without exact exchange is narrow or closed, as it is here, HSE06's electronic permittivity can be far off.", "The remaining notes are on the crystal's structure and ground state.", "The crystal has moments on Ru, which has no U, and in our tests on such compounds the gap in r²SCAN+U was typically a third of HSE06's.", "The ground state leaves out spin–orbit coupling, which is strong on Ru, and can change or remove the moments, and with them the order and any gap."]}, "run_times": {"this_property": ["HSE06 single point, with its SCF unconverged (12 atoms, 64 k-points, spin-polarised): 74 s on 16 vCPUs (AMD EPYC).", "HSE06 single point (12 atoms, 64 k-points, spin-polarised): 3.8 min on 16 vCPUs (AMD EPYC).", "HSE06 DFPT permittivity and Born charges with their ground state (12 atoms, 64 k-points, further k-points of its own for the field's response, spin-polarised): 7.9 min on 32 vCPUs (AMD EPYC).", "Together these used 5.5 vCPU-hours."]}}